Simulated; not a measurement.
{"title": "Selective deposition: binding and first reactions of CF₃C₂H₄SH [3,3,3-trifluoropropanethiol] on bare W(110)", "notation": "A star marks what is bound to the surface.", "series": [{"series": "Selective deposition: CF₃C₂H₄SH [3,3,3-trifluoropropanethiol] on each surface", "what_changes": "the surface"}, {"series": "Selective deposition: each inhibitor on bare W(110)", "what_changes": "the inhibitor"}], "method": {"slab": "The slab was cut from the bulk crystal, with 4 atomic layers. The lowest 2 are held at the bulk's places. For this record DFT relaxed all but the 32 held atoms of the slab's 64 (W₆₄), in a periodic cell of 10.95 by 10.95 Å at 109° (1.13 nm²) that is 27.5 Å high.", "dft": "Plane-wave PAW DFT, with a cutoff of 570 eV (around which the plane waves fade out), a 3×3 mesh of k-points centred on Γ, Gaussian smearing of 0.2 eV and a dipole correction. Each gas is one molecule in a box, at the same cutoff. Structures were converged on r²SCAN+rVV10's own forces, to 0.03 eV/Å unless a doubt says otherwise, by our optimiser, in which a learned potential only chooses the next point. Each energy is then a single point with a search for lower electronic states, magnetic ones included. The values in optB88-vdW, rev-vdW-DF2 and RPBE are such single points on r²SCAN+rVV10's structures, and not those methods' own minima or saddles. RPBE has no dispersion term, so can put a state that dispersion binds, as it does a large adsorbed molecule, far too high.", "search_for_poses": "Poses of the whole molecule were proposed by the learned potential PET-MAD-S 1.6.0 and another learned potential, from 240 starts and by brief heating. DFT relaxed 7 of the lowest. The bound state is the lowest that stayed whole, of those and of the reactions' own starts, and a lower one may exist.", "search_for_reactions": "The sorts of reaction were chosen by rule, from the molecule's groups and the face's sites. Each was searched with the potential PET-MAD (PET-MAD-S 1.6, learned from r²SCAN without spin), with D3(BJ) added, from many docked starts at a few sites of each kind and from the lowest poses, by climbing from half-made bonds and by driving them. DFT followed the likeliest paths of the likeliest sorts, going by their tops and by how firmly their products are held. A product is its own path's, and a lower one may lie at another site. A saddle has a negative curvature in DFT, and was followed down on both sides. No barrier was searched for between the gas, the bound state and a path's own start. A lower path, or another reaction altogether, may exist.", "warnings": "The optimiser's points go through the program's interface for dynamics, which can warn of a trajectory's energy whenever the search jumps to an unrelated structure. A real change of electronic state at a given structure shows against its single point, and is then listed as a doubt.", "states": "All of these are r²SCAN+rVV10's, unless a key names another method. An atom's number is its place in the cell, and a bonded neighbour is any atom within about 1.3 times the sum of the covalent radii, which at a saddle can be a mere contact. Energies count from the surface before the step, with any arriving gas far away. An imaginary wavenumber is from DFT's curvature along a direction that the optimiser's model gave, so its size is a lower limit. Where a molecule has no bound empty level, its LUMO is a state of its box. A d band's centre is taken from 10 eV below the Fermi level to 5 eV above. The dipole is the whole cell's, and is positive where its positive end is on top. Positions are those of the molecule and the atoms that hold it, with the vacuum along +z."}, "known_errors": ["This method's transition states missed our check against measurements: r²SCAN+rVV10 put 18 of 19, mostly of small molecules on silicon and metals, lower against the gas than experiments do, and was off by 0.38 eV on average (76% of their mean size, or 3.7 decades in a rate at 250 °C), and rev-vdW-DF2 by 0.30 eV (59%). A second check judged r²SCAN+rVV10's mean errors by pass marks that we fixed beforehand. Its measurements are mostly of small molecules, and its desorptions mostly of weakly bound ones, near 200 K. The 55 free-energy barriers to desorption from metals were 22% off, mostly too high, which passes, but is no better than guessing one value for all (rev-vdW-DF2 was 30% off, mostly too low, and misses). Without Au and Ag r²SCAN+rVV10's error is 32%, which would miss. The 31 on bare oxides and graphite were 18% off, which passes (rev-vdW-DF2 was 29% off, and misses). The 20 prefactors of desorption were 1.5 decades off, mostly too high, which only just passes, but is no better than guessing one value for all. The 16 free-energy barriers to a first reaction on metals were 26% off, mostly too low, which misses (rev-vdW-DF2 was 26% off, mostly too low, and misses). The 14 free-energy barriers to a layer's decomposition on metals were 51% off, mostly too high, which misses, and is no better than guessing one value for all (rev-vdW-DF2 was 50% off, and misses). The worst was four times too high, in a perfect layer that left its fragments no free site, and 3 more layers gave no value. The 10 chances that a precursor reacts at a collision were 4.2 decades off, too high in 8, which misses, and is no better than guessing one value for all (rev-vdW-DF2 was 4.0 decades off, too high in 8, and misses). About half of those references are our estimates from the dose that saturates a face, whereas the calculation is for its best site. The 12 chances that H₂ or CH₄ reacts at a collision with a metal were 1.6 decades off, too high in 12, which passes (rev-vdW-DF2 was 1.0 decades off, too high in 10, and passes). The 43 full layers' densities were 27% off, which misses. On metals the outcome was right for 42 of 43 molecules that react on heating, and 18 of 27 that leave whole, which misses. Another 5 of its slowest cases hadn't ended. No rate was checked for a precursor of Mo, Ru or Hf, on a native oxide, or for any precursor on a layer.", "In r²SCAN+rVV10, 39 bound states moved by 0.02 eV on average (1% of the binding), and by 0.2 eV at most. The tops of 34 fastest reactions moved by 0.11 eV (11% of the barrier): four were lower by 0.1 to 0.5 eV, and three were higher, the worst by 0.8 and 1.2 eV. Once a slower reaction's top fell by 0.5 eV, which made it the fastest. Both searches share their potentials and their rules for sites, so they can miss the same path.", "Outside the rates, energies are electronic ones, extrapolated to no smearing, with no zero-point, thermal or entropy terms and no spin–orbit coupling. They hold for this slab and coverage, and the slab's size wasn't varied for this case.", "The face is one ideal slab, without steps, defects or impurities other than any that its description names, and it carries one such molecule in each cell.", "These are calculated steps on ideal slabs, and no forecast of whether or where a film grows, even where the methods agree. A rule that we built on such steps called 22 of 50 published cases of selective deposition rightly (44%), where always saying “no selectivity” gets 25."], "binding": {"value": {"quantity": "adsorption energy, which is negative where it binds. With its sign turned it's the barrier to desorption, if none lies in the way of adsorption", "eV": {"r²SCAN+rVV10": -2.01, "optB88-vdW": -1.67, "rev-vdW-DF2": -1.72, "RPBE": -0.76}, "agreement": "The slab's 3 methods with dispersion agree on the sign, and span 0.34 eV, or 17% of r²SCAN+rVV10's value. RPBE, without dispersion, has the same sign as r²SCAN+rVV10."}, "relaxed_poses_above_the_lowest_in_r²SCAN+rVV10_eV": "0.00 (it reacted), 0.00 (it reacted), 1.67, 1.68, 1.69, 1.70, 1.70. These are the relaxations' own energies, before any search for a lower magnetic state.", "held_by": "2 bonds between its S and the face's W", "shortest_distances_Å": {"its S to the face's W": 2.42}, "states": {"the surface alone": {"bonded_neighbours_Å": {"W49": "10 W at 2.68 to 3.16", "W50": "10 W at 2.68 to 3.16"}, "bader_charges_e": {"W49": -0.06, "W50": -0.06}, "work_function_eV": 4.99, "d_band_centres_from_the_fermi_level_eV": {"W49": -0.2, "W50": -0.2}, "dipole_e_Å": 0.06}, "the free molecule": {"bonded_neighbours_Å": {"S71": "H76 1.34, C70 1.82"}, "bader_charges_e": {"S71": 0.03}, "homo_lumo_gap_eV": {"r²SCAN+rVV10": 5.52}}, "the bound molecule": {"bonded_neighbours_Å": {"W49": "S71 2.43, 10 W at 2.70 to 3.19", "W50": "S71 2.42, 10 W at 2.70 to 3.19", "S71": "H76 1.36, C70 1.85, W50 2.42, W49 2.43"}, "bader_charges_e": {"W49": 0.13, "W50": 0.14, "S71": -0.26, "sum over the atoms from the gas": -0.23}, "work_function_eV": 4.48, "dipole_e_Å": 0.38}}, "vibrations": {"method": "r²SCAN+rVV10, harmonic, with imaginary wavenumbers written as negative", "moving_atoms": "C3H5F3S", "zero_point_energy_less_the_reactants_eV": 0.03, "wavenumbers_per_cm": [3093, 3080, 3008, 2995, 2463, 1439, 1420, 1390, 1308, 1257, 1232, 1197, 1137, 1078, 1041, 983, 902, 844, 769, 618, 604, 592, 546, 529, 451, 370, 319, 274, 241, 204, 122, 76, 74, 29, 18, 15]}, "positions_Å": "W49 3.68 5.13 12.71; W50 2.71 7.77 12.70; F65 3.07 8.64 16.87; C66 1.95 8.14 17.43; F67 2.34 7.44 18.51; F68 1.23 9.18 17.87; C69 1.16 7.29 16.47; C70 1.91 6.07 15.96; S71 3.19 6.46 14.68; H72 0.85 7.93 15.63; H73 0.26 6.96 16.99; H74 1.23 5.39 15.45; H75 2.42 5.52 16.76; H76 4.18 6.80 15.54"}, "reactions": [{"sort": "scission of its S–H bond", "equation": "CF₃C₂H₄SH → C₃H₄F₃S* + H*, by S–H scission", "reacting_bonds": {"where_the_path's_search_began": "with the molecule's H brought to a W atom bonded to ten W, and its S to a W atom bonded to ten W", "bonds_to_break": ["S71–H76"], "pairs_that_the_search_drew_together": ["H76–W52", "S71–W64"]}, "outcome": "No barrier was found along this path. DFT followed it downhill to the reacted state. It starts 0.34 eV below the reactants apart, with the gas's nearest atom 3.2 Å from one of the surface's.", "values": [{"quantity": "reaction energy with all the products on the surface, from the reactants apart", "eV": {"r²SCAN+rVV10": -3.56, "optB88-vdW": -3.04, "rev-vdW-DF2": -3.14, "RPBE": -2.22}, "agreement": "The slab's 3 methods with dispersion agree on the sign, and span 0.52 eV, or 15% of r²SCAN+rVV10's value. RPBE, without dispersion, has the same sign as r²SCAN+rVV10."}], "states": [{"state": "the path's start", "is": "no minimum, but the point from which DFT's free relaxation began, as the potential's search placed it", "energy_eV": -0.34, "lengths_Å": {"S71–H76": 1.35, "H76–W52": 3.24, "S71–W64": 3.96}}, {"state": "the path's end", "is": "a minimum", "energy_eV": -3.56, "lengths_Å": {"S71–H76": 2.92, "H76–W52": 1.91, "S71–W64": 2.39}, "bonded_neighbours_Å": {"W52": "H76 1.91, S71 2.46, 10 W at 2.74 to 3.20", "W64": "S71 2.39, 10 W at 2.68 to 3.17", "S71": "C70 1.85, W64 2.39, W63 2.44, W52 2.46", "H76": "W52 1.91, W56 1.97, W51 2.10"}, "bader_charges_e": {"W52": 0.32, "W64": 0.2, "S71": -0.7, "H76": -0.48, "sum over the atoms from the gas": -1.09}, "work_function_eV": 4.89, "dipole_e_Å": 0.12, "other_bonds_since_the_reactants": "W51–H76, W52–S71, W56–H76 and W63–S71 formed"}], "positions_Å": {"the path's end": "W51 5.53 -0.06 12.65; W52 4.57 2.60 12.72; W56 7.31 2.57 12.66; W63 2.74 -0.03 12.70; W64 1.77 2.62 12.68; F65 3.35 3.34 18.70; C66 2.42 3.86 17.87; F67 1.23 3.38 18.27; F68 2.41 5.19 18.06; C69 2.70 3.52 16.43; C70 2.71 2.02 16.20; S71 3.08 1.66 14.43; H72 3.66 3.96 16.16; H73 1.93 4.00 15.82; H74 1.73 1.56 16.38; H75 3.47 1.51 16.78; H76 5.91 1.71 13.74"}}, {"sort": "scission of one of its C–H bonds", "equation": "CF₃C₂H₄SH → C₃H₄F₃S* + H*, by C–H scission", "reacting_bonds": {"where_the_path's_search_began": "at a C bonded to two C and two H, over one W atom", "bonds_to_break": ["C69–H72"], "pairs_that_the_search_drew_together": ["H72–W52", "C69–W52"]}, "outcome": "One saddle was found on the path. The product has a lower form, which a learned potential found and DFT relaxed, and the way to it wasn't calculated. The reaction energy is that form's.", "values": [{"quantity": "barrier, from the bound molecule to the highest saddle", "eV": {"r²SCAN+rVV10": 0.6, "optB88-vdW": 0.75, "rev-vdW-DF2": 0.67, "RPBE": 1.06}, "agreement": "The slab's 3 methods with dispersion span 0.15 eV, or 25% of r²SCAN+rVV10's value."}, {"quantity": "energy of the highest saddle, from the reactants apart", "eV": {"r²SCAN+rVV10": -1.4, "optB88-vdW": -0.92, "rev-vdW-DF2": -1.04, "RPBE": 0.3}, "agreement": "The slab's 3 methods with dispersion agree on the sign, and span 0.48 eV, or 34% of r²SCAN+rVV10's value. RPBE, without dispersion, has the opposite sign to r²SCAN+rVV10."}, {"quantity": "reaction energy with all the products on the surface, from the reactants apart", "eV": {"r²SCAN+rVV10": -2.77, "optB88-vdW": -2.05, "rev-vdW-DF2": -2.2, "RPBE": -0.63}, "agreement": "The slab's 3 methods with dispersion agree on the sign, and span 0.72 eV, or 26% of r²SCAN+rVV10's value. RPBE, without dispersion, has the same sign as r²SCAN+rVV10."}], "states": [{"state": "the saddle", "is": "a saddle", "energy_eV": -1.4, "lengths_Å": {"C69–H72": 1.51, "H72–W52": 1.84, "C69–W52": 2.54}, "imaginary_wavenumber_per_cm": 1091, "bonded_neighbours_Å": {"W52": "H72 1.84, C69 2.54, 10 W at 2.71 to 3.21", "C69": "H73 1.09, C70 1.50, C66 1.50, W52 2.54", "H72": "W52 1.84"}, "bader_charges_e": {"W52": 0.2, "C69": -0.14, "H72": -0.16, "sum over the atoms from the gas": -0.71}, "work_function_eV": 4.32, "dipole_e_Å": 0.48, "other_bonds_since_the_reactants": "W49–S71 and W53–S71 formed"}, {"state": "the settled product", "bonded_neighbours_Å": {"W52": "H72 2.00, C69 2.32, 10 W at 2.71 to 3.22", "C69": "H73 1.14, C66 1.51, C70 1.54, W52 2.32", "H72": "W64 1.90, W52 2.00, W63 2.05"}, "bader_charges_e": {"W52": 0.39, "C69": -0.26, "H72": -0.48}, "work_function_eV": 4.22, "dipole_e_Å": 0.54}]}], "other_sorts_that_were_searched": [{"sort": "scission of its C–S bond", "equation": "CF₃C₂H₄SH → SH* + C₃H₄F₃*", "outcome": "The potential ranked it behind those above, so DFT didn't follow it."}], "rates": {"about": "Rates are by transition-state theory, from each named method's energies on r²SCAN+rVV10's structures, with a value for each temperature. The spread is the range of the methods' logarithms. rev-vdW-DF2 and optB88-vdW are close kin, so their agreement shows little. Gases are ideal, with their translation, rigid rotation, symmetry number and spin. Calculated vibrations are r²SCAN+rVV10's harmonic ones, of the whole molecule and of the surface's light atoms that it engages. A small imaginary one counts as real, and any under 50 cm⁻¹ is raised to that. Estimated vibrations come from a rule of ours, which turns a gas's rigid motions into soft vibrations and is fitted to calculated ones, so their prefactors are only typical ones. On 919 calculated states, most of them outside that fit, it misses the free energy's thermal part by 12% on average (about 13-fold in a rate at 280 °C), and by far more with bulky ligands, so it's shifted to match a like calculated state where there is one. Every site is taken to cover 0.2 nm², to match the calculated one, to ignore its neighbours and to trap each molecule that strikes it while it's empty. Desorption follows from that by detailed balance. “At once” marks a constant over kT/h, about 10¹³ s⁻¹, where this theory fails and no spread is given. A reaction's rate is how fast an unreacted site is converted for good, if that were its only reaction. A product can fall back until its by-product leaves, or until a further step uses it up, which is assumed to take a second. Only the time that a site spends unreacted is counted, so a rate can exceed that step's. A reaction with no barrier, whose product lies below the bound molecule, is taken straight from the gas, with no wait as that molecule, so its rate is an upper limit. An H atom that splits off an arriving molecule on a metal is assumed not to return. The rate includes the wait for a molecule, so it can't exceed the collisions, and methods that all reach that limit may still differ on the barrier. Tunnelling, other conformers and a weakly bound molecule's free gliding are left out, so the spread isn't the whole error. These are single steps on an ideal face, and not rates of growth.", "celsius": [150, 250, 350, 450], "gas_pressure_Pa": 10, "log10_collisions_with_a_site_per_second": [4.4, 4.3, 4.3, 4.2], "the_whole_molecule": {"vibrations": "calculated", "entropy_of_adsorption_J_per_mol_K_at_250_C_and_1_bar": -202, "desorption": {"log10_prefactor_per_second_at_250_C": 18.7, "arrhenius_activation_energy_eV_at_250_C": {"r²SCAN+rVV10": 1.92, "rev-vdW-DF2": 1.63, "optB88-vdW": 1.58}, "log10_rate_constant_per_second": {"r²SCAN+rVV10": [-4.2, 0.2, 3.1, 5.2], "rev-vdW-DF2": [-0.7, 3.0, 5.5, 7.3], "optB88-vdW": [-0.2, 3.5, 5.9, 7.6], "spread": [4.0, 3.3, 2.8, 2.4]}}, "log10_share_of_sites_taken_if_it_did_not_react": {"r²SCAN+rVV10": [0.0, 0.0, 0.0, -1.0], "rev-vdW-DF2": [0.0, 0.0, -1.3, -3.0], "optB88-vdW": [0.0, -0.1, -1.6, -3.4], "spread": [0.0, 0.1, 1.6, 2.4]}}, "reactions": [{"equation": "CF₃C₂H₄SH → C₃H₄F₃S* + H*, by S–H scission", "note": "No barrier was found on the path to its product, so its rate is an upper limit.", "vibrations": "calculated", "log10_chance_that_a_colliding_molecule_reacts_before_it_leaves": {"r²SCAN+rVV10": [0.0, 0.0, 0.0, 0.0], "rev-vdW-DF2": [0.0, 0.0, 0.0, 0.0], "optB88-vdW": [0.0, 0.0, 0.0, 0.0], "spread": [0.0, 0.0, 0.0, 0.0]}, "log10_rate_per_site_per_second_if_it_were_the_only_reaction": {"r²SCAN+rVV10": [4.4, 4.3, 4.3, 4.2], "rev-vdW-DF2": [4.4, 4.3, 4.3, 4.2], "optB88-vdW": [4.4, 4.3, 4.3, 4.2], "spread": [0.0, 0.0, 0.0, 0.0]}}, {"equation": "CF₃C₂H₄SH → C₃H₄F₃S* + H*, by C–H scission", "vibrations": "calculated and estimated", "over_its_transition_state_from_the_bound_molecule": {"log10_prefactor_per_second_at_250_C": 13.2, "log10_rate_constant_per_second": {"r²SCAN+rVV10": [6.2, 7.5, 8.5, 9.1], "rev-vdW-DF2": [5.4, 6.9, 7.9, 8.6], "optB88-vdW": [4.5, 6.2, 7.3, 8.1], "spread": [1.7, 1.3, 1.2, 1.0]}}, "log10_rate_per_site_per_second_if_it_were_the_only_reaction": {"r²SCAN+rVV10": [4.3, 4.3, 4.3, 4.2], "rev-vdW-DF2": [4.3, 4.3, 4.3, 4.2], "optB88-vdW": [4.1, 4.3, 4.3, 4.1], "spread": [0.2, 0.0, 0.0, 0.1]}}]}, "run_times": ["placing of the adsorbate's starts, by geometry alone: 3 s on 4 vCPUs (AMD EPYC).", "relaxations with a learned potential, and not DFT, 2 runs (76 atoms): 1 to 56 s each on one shared H100.", "anneals by molecular dynamics, and relaxations with a learned potential, and not DFT, 3 runs (76 atoms): 61 to 91 s each on one shared H100.", "search for poses with the learned potential PET-MAD-S 1.6.0 and D3 (76 atoms): 889 s on 16 vCPUs (AMD EPYC).", "r²SCAN+rVV10 relaxation, with the learned potential PET-MAD choosing the steps, 10 runs (64 to 76 atoms): 158 to 664 s each on 16 vCPUs (AMD EPYC, Intel Xeon).", "r²SCAN+rVV10 single point, with a search for lower electronic states, 9 runs (64 to 76 atoms): 608 to 2,130 s each on 16 vCPUs (AMD EPYC, Intel Xeon).", "r²SCAN+rVV10 relaxation of a molecule in the DFT code, with the learned potential PET-MAD choosing the steps (12 atoms): 29 s on 8 vCPUs (AMD EPYC).", "r²SCAN+rVV10 single point of a molecule in the DFT code, with a search for lower electronic states (12 atoms): 38 s on 8 vCPUs (AMD EPYC).", "search for the step's paths with the learned potential PET-MAD and D3(BJ), 3 runs (76 atoms): 1,288 to 2,452 s each on 16 vCPUs (AMD EPYC).", "r²SCAN+rVV10 search for saddles and their ends in the DFT code, with the learned potential PET-MAD choosing the steps, 2 runs (76 atoms): 884 to 2,633 s each on 32 vCPUs (AMD EPYC).", "rev-vdW-DF2 single point of a molecule in the DFT code, with a search for lower electronic states (12 atoms): 25 s on 8 vCPUs (AMD EPYC).", "optB88-vdW single point of a molecule in the DFT code, with a search for lower electronic states (12 atoms): 23 s on 8 vCPUs (AMD EPYC).", "RPBE single point of a molecule in the DFT code, with a search for lower electronic states (12 atoms): 14 s on 8 vCPUs (AMD EPYC).", "rev-vdW-DF2 single point, with a search for lower electronic states, 4 runs (64 to 76 atoms): 336 to 457 s each on 16 vCPUs (AMD EPYC).", "optB88-vdW single point, with a search for lower electronic states, 4 runs (64 to 76 atoms): 448 to 1,317 s each on 16 vCPUs (AMD EPYC, Intel Xeon).", "RPBE single point, with a search for lower electronic states, 4 runs (64 to 76 atoms): 442 to 1,644 s each on 16 vCPUs (AMD EPYC, Intel Xeon).", "rev-vdW-DF2 single points on 3 structures in the DFT code, with a search for lower electronic states (76 atoms): 1,251 s on 16 vCPUs (AMD EPYC).", "optB88-vdW single points on 3 structures in the DFT code, with a search for lower electronic states (76 atoms): 1,095 s on 16 vCPUs (AMD EPYC).", "RPBE single points on 3 structures in the DFT code, with a search for lower electronic states (76 atoms): 1,204 s on 16 vCPUs (AMD EPYC).", "r²SCAN+rVV10 force constants by finite differences in the DFT code, 2 runs (76 atoms): 3,272 to 5,010 s each on 16 vCPUs (AMD EPYC, Intel Xeon).", "r²SCAN+rVV10 force constants by finite differences in the DFT code (12 atoms): 311 s on 8 vCPUs (AMD EPYC)."]}